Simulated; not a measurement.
{"formula": "Ba2Cu3ScO6", "space_group": "P4/mmm", "property": "band gap", "method": {"name": "HSE06, without phonons or spin–orbit coupling", "program": "dft", "known_error": "In our tests on nine magnetic oxides of copper, HSE06's gap was always wider than the measured one, by 1.4 eV on average."}, "notes": ["Whether the gap is direct is judged in the zone of the magnetic cell, which is twice as large as the crystal's primitive cell and folds its bands.", "Excitations within a partly filled d shell can absorb light far below this gap.", "The remaining notes are on the crystal's structure and ground state.", "r²SCAN binds monovalent Cu in oxides too weakly against divalent Cu and the metal, by about 0.1 eV for each Cu atom in our test against measurement. So it makes Cu₂O unstable against CuO and Cu, though the real one is stable.", "r²SCAN can choose the wrong magnetic order, or give one to a crystal that really has none."], "structure": {"cell": {"a": 3.785, "c": 11.888}, "sites": [["Ba", "2g", 0, 0, 0.1979], ["Cu", "1c", 0.5, 0.5, 0], ["Cu", "2h", 0.5, 0.5, 0.3758], ["Sc", "1b", 0, 0, 0.5], ["O", "2h", 0.5, 0.5, 0.1513], ["O", "4i", 0, 0.5, 0.3886]], "relaxed_in": "r²SCAN", "starting_structure": "a calculated one from the Alexandria database"}, "values": {"band_gap_eV": 2.5, "gap_type": "indirect", "least_direct_gap_eV": 3.23, "sizes_of_the_largest_moments_within_atomic_spheres_μB": {"Cu": 0.67}}, "ground_state": {"method": "r²SCAN", "program": "dft", "energy_above_hull_meV_per_atom": 58, "band_gap_eV": 0.32, "magnetic_order": "antiferromagnetic"}, "run_times": {"this_property": ["HSE06 single point (24 atoms, 32 k-points, spin-polarised): 2.5 min on 16 vCPUs (Intel Xeon)."]}}